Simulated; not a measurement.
{"formula": "La2Ag2O2TeSe", "space_group": "P4mm", "property": "point defect", "of": {"defect": "F on Se's site"}, "method": {"name": "HSE06 supercell at one k-point, with the atoms held where r²SCAN left them after a search in PBEsol, and corrected for its size", "program": "VASP 6.6.1, with our DFT code for the band gap and the permittivities, and pydefect 0.10.1 for the correction"}, "notes": ["Charges from +1 to −1 were calculated, in a supercell of 64 atoms whose images lie 11.8 Å apart. There, at one mean-value k-point, away from Γ, VASP relaxed twelve defect structures with PBEsol, and then, with r²SCAN, the best at each charge that the defect held. A relaxation stops, often at its first step in the second functional, once it is predicted to gain under 4 meV more in the first or 8 meV in the second, and that gain is counted. One that runs out of steps may have up to 50 meV left. The size correction (after Kumagai and Oba) uses a static permittivity of 17 to 23 by axis.", "Only the nearest neighbours are listed, so longer bonds may be left out.", "The remaining notes are on the crystal's structure and ground state.", "r²SCAN puts Cu's and Ag's filled d levels too high, so such a compound's gap is typically 0.6 to 1.1 eV too narrow, and can close.", "With spin–orbit coupling a gap in r²SCAN is usually too narrow, so it needn't be nearer the real one than the gap without."], "caution": "Some of these results are doubtful; see the notes after them.", "values": {"host_band_gap_eV": 2.05, "stable_charges": [1, 0, -1], "transition_levels": [{"charges": "+1/0", "above_valence_band_eV": 0.98, "below_conduction_band_eV": 1.07}, {"charges": "0/-1", "above_valence_band_eV": 1.03, "below_conduction_band_eV": 1.02}]}, "structure": {"cell": {"a": 4.183, "c": 9.701}, "sites": [["Ag", "2c", 0.5, 0, 0], ["La", "1a", 0, 0, 0.3555], ["La", "1b", 0.5, 0.5, 0.5995], ["O", "2c", 0.5, 0, 0.4788], ["Te", "1a", 0, 0, 0.7943], ["Se", "1b", 0.5, 0.5, 0.1888]], "relaxed_in": "r²SCAN", "starting_structure": "a calculated one from the Open Quantum Materials Database"}, "ground_state": {"method": "r²SCAN", "program": "our DFT code", "energy_above_hull_meV_per_atom": 3, "magnetic_order": "none"}, "notes_on_the_results": {"notes": ["VASP then ran HSE06 on three of the defect's structures and on the perfect cell, with the atoms held. Those are the states that were stable in r²SCAN or might become so, and the hybrid hasn't tested any other charge. The valence-band top is the perfect cell's highest level, moved by r²SCAN's step from its k-point to the true top, and the gap of 2.0 eV is HSE06's by our DFT code. These values leave out spin–orbit coupling, which narrows the ground state's gap by 0.19 eV.", "As the Fermi level rises through the gap, the defect's charge goes from +1 to 0, then −1. (+1/0) lies 0.98 eV above the valence-band top and 1.07 eV below the conduction-band bottom. (0/−1) lies 1.03 eV above the valence-band top and 1.02 eV below the conduction-band bottom.", "Counting from the valence-band top, the study from r²SCAN's energies, in the same gap, has (+1/0) at 0.89 eV; (0/−1) at 0.90 eV.", "At a charge of +1, it has 1 Ag at 2.57 Å, 2 La at 2.60 Å and 1 O at 2.78 Å, where Se had 4 Ag at 2.78 Å and 4 La at 3.37 Å (of which 3 Ag are now 3.40 to 3.96 Å away and 2 La are now 3.89 Å away), and lies 1.0 Å off the site. At a charge of 0, with one unpaired electron and 62% of the atoms' spin on four Ag and two Te, it has 2 La at 2.50 Å, 1 O at 2.64 Å and 1 Ag at 2.80 Å, where Se had 4 Ag at 2.78 Å and 4 La at 3.37 Å (of which 3 Ag are now 3.36 to 3.78 Å away and 2 La are now 3.76 Å away), and lies 1.1 Å off the site. At a charge of −1, it has 4 O at 2.52 to 3.01 Å and 5 La at 2.59 to 3.31 Å, where Se had 4 Ag at 2.78 Å and 4 La at 3.37 Å (of which 4 Ag are now 3.35 to 3.71 Å away), and lies 1.3 Å off the site.", "The charge 0 is stable by only 0.03 eV, which is within this method's error, so it may not be stable at all."], "on_the_method": {"known_error": "Twenty donors' levels were 0.13 eV from measured ones on average, but the eight deeper than 0.1 eV were 0.3 off and the worst 1.2."}}, "run_times": {"this_property": ["Our DFT code, r²SCAN single point (8 atoms, 64 k-points): 11 s on 4 vCPUs (AMD EPYC).", "Our DFT code, HSE06 single point with band energies (8 atoms, 64 k-points, bands at 1 k-point): 46 s on 16 vCPUs (AMD EPYC).", "Our DFT code, r²SCAN single point with band energies (8 atoms, 147 k-points, bands at 4 k-points): 12 s on 4 vCPUs (AMD EPYC).", "Our DFT code, r²SCAN DFPT Γ-point phonons, permittivity and Born charges with their ground state (8 atoms, 100 k-points, further k-points of its own for the field's response): 39 s on 16 vCPUs (AMD EPYC).", "pydefect, finite-size charge corrections, 12 runs: 2 s each on 4 vCPUs, summing to 24 s.", "Its runs, timed or not, include those on the perfect crystal, and the semilocal search for the defect's structures."]}}